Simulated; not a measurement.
{"formula": "As2Se3", "space_group": "P2_1/c", "property": "Seebeck coefficient against doping and temperature", "of": {"carriers": "holes"}, "method": {"name": "Boltzmann equation at a constant relaxation time, on HSE06's bands with spin–orbit coupling, as our own script fitted them to its levels and r²SCAN's", "program": "The DFT code and BoltzTraP2 26.3.1", "known_error": "In our only tests with gaps over 1 eV in r²SCAN, on three oxides and TiCoSb, whose gaps reach 2.2 eV, it fell short of all 14 measured coefficients, typically by a third. Our checks add no k-points between the lines that a note describes, so a value can occasionally be off by several times what they show, above all where many bands cross near an edge, as in a supercell."}, "notes": ["Each mass is that of one parabolic band with as many holes and the same conductivity or Seebeck coefficient.", "The values without an axis are for grains of all orientations side by side. In so low a symmetry the axes are the conductivity's principal ones, which are found anew at each doping and temperature.", "While one sign of carrier conducts, the coefficient depends on how the relaxation time changes with energy, and not on its length. The second set of values has scattering in proportion to the density of states, which in doped crystals missed measurements by more, nearly always falling short, and sometimes had the wrong sign.", "The highest power factor is sought among the dopings of 10¹⁷ to 10²¹ per cm³ that give the coefficient the carriers' own sign, and leave the Fermi level within 0.5 eV of the gap.", "Doping only moves the Fermi level in the static crystal's bands, which is crude at 10²¹ per cm³. Phonon drag and polarons are left out, and whether the crystal can be so doped or so heated isn't calculated.", "The remaining notes are on the crystal's structure and ground state.", "The gap in r²SCAN+rVV10 is typically 20 to 30% too narrow, by our tests."], "values": {"net_doping_per_cm3": [1e+18, 1e+19, 1e+20, 1e+21], "seebeck_coefficient_microvolt_per_K": {"300 K": [561, 363, 171, 44], "600 K": [642, 444, 249, 89], "900 K": [696, 498, 302, 126]}, "seebeck_coefficient_with_scattering_by_density_of_states_microvolt_per_K": {"300 K": [532, 334, 141, -7], "600 K": [596, 398, 201, 23], "900 K": [640, 442, 244, 58]}, "seebeck_coefficient_by_axis_microvolt_per_K": {"best conducting": {"300 K": [557, 359, 167, 40], "600 K": [636, 438, 243, 82], "900 K": [689, 490, 294, 118]}, "second": {"300 K": [560, 362, 170, 54], "600 K": [645, 447, 253, 96], "900 K": [700, 502, 306, 129]}, "third": {"300 K": [618, 420, 220, 52], "600 K": [686, 488, 290, 114], "900 K": [739, 541, 344, 163]}}, "conductivity_over_relaxation_time_1e18_per_ohm_m_s": {"300 K": [0.036, 0.36, 3.5, 24], "600 K": [0.03, 0.3, 2.9, 20], "900 K": [0.023, 0.23, 2.2, 17]}, "conductivity_over_relaxation_time_by_axis_1e18_per_ohm_m_s": {"best conducting": {"300 K": [0.081, 0.81, 7.7, 48], "600 K": [0.064, 0.64, 6.1, 41], "900 K": [0.048, 0.48, 4.6, 34]}, "second": {"300 K": [0.021, 0.21, 2.0, 14], "600 K": [0.017, 0.17, 1.7, 13], "900 K": [0.014, 0.14, 1.3, 11]}, "third": {"300 K": [0.0063, 0.064, 0.73, 8.6], "600 K": [0.0077, 0.078, 0.79, 7.5], "900 K": [0.0074, 0.074, 0.73, 6.8]}}, "undoped_seebeck_coefficient_microvolt_per_K": {"900 K": -9}, "undoped_seebeck_coefficient_with_scattering_by_density_of_states_microvolt_per_K": {"900 K": 258}, "undoped_seebeck_coefficient_by_axis_microvolt_per_K": {"best conducting": {"900 K": 542}, "second": {"900 K": -499}, "third": {"900 K": -561}}, "undoped_conductivity_over_relaxation_time_1e18_per_ohm_m_s": {"900 K": 6.7e-05}, "undoped_conductivity_over_relaxation_time_by_axis_1e18_per_ohm_m_s": {"best conducting": {"900 K": 9.6e-05}, "second": {"900 K": 6.5e-05}, "third": {"900 K": 3.8e-05}}, "undoped_carriers_of_each_sign_per_cm3": {"900 K": 1400000000000000.0}, "fermi_level_below_the_valence_band_top_eV": {"300 K": [-0.11, -0.05, 0.02, 0.18], "600 K": [-0.28, -0.16, -0.03, 0.15], "900 K": [-0.47, -0.29, -0.1, 0.12]}, "conductivity_mass_in_electron_masses": {"300 K": [0.78, 0.78, 0.81, 1.2], "600 K": [0.95, 0.95, 0.99, 1.4], "900 K": [1.2, 1.2, 1.3, 1.6]}, "seebeck_mass_in_electron_masses": {"300 K": [1.7, 1.7, 1.6, 1.5], "600 K": [1.6, 1.6, 1.6, 1.6], "900 K": [1.6, 1.6, 1.6, 1.6]}, "highest_power_factor_over_relaxation_time_1e10_W_per_m_K2_s": {"300 K": 10, "600 K": 21, "900 K": 30}, "doping_at_that_power_factor_per_cm3": {"300 K": 1e+20, "600 K": 3e+20, "900 K": 5e+20}, "seebeck_coefficient_at_that_power_factor_microvolt_per_K": {"300 K": 162, "600 K": 166, "900 K": 174}, "gap_of_these_bands_eV": 1.98}, "structure": {"cell": {"a": 4.327, "b": 10.001, "c": 12.799, "beta": 109.23}, "sites": [["As", "4e", 0.1074, 0.1756, 0.4892], ["As", "4e", 0.374, 0.1972, 0.7646], ["Se", "4e", 0.1291, 0.6195, 0.5972], ["Se", "4e", 0.3164, 0.0914, 0.3468], ["Se", "4e", 0.4409, 0.7022, 0.3782]], "relaxed_in": "r²SCAN+rVV10", "starting_structure": "a measured one from the Crystallography Open Database"}, "ground_state": {"method": "r²SCAN+rVV10", "program": "dft", "energy_above_hull_meV_per_atom": 0, "magnetic_order": "none"}, "notes_on_the_results": {"notes": ["The bands are r²SCAN's, corrected by a fit to HSE06's own levels at 36 k-points. Near the edges the fit misses a point that is left out of it by about 6 meV, on average.", "The bands have a gap of 1.98 eV, against a gap of 1.52 eV in r²SCAN with spin–orbit coupling.", "The sums count the calculated bands' states within 1.2 eV of the band edges, with BoltzTraP2's limit on the Fermi function's argument (fd._FD_XMAX) set to 60. For the second set, our script finds the mean squared velocity at each energy in bins of 0.005 meV, on up to eight randomly shifted k-meshes.", "BoltzTraP2 interpolated the bands from 2,444 k-points that symmetry leaves distinct, and misses further points near the edges by about 1 meV. The crystal's lattice planes lie up to 12.1 Å apart, so each k-point near a band edge was put on a line of 16 across the zone, at right angles to those planes. As a check, the sums were repeated with lines of half as many, and with a Fourier series that is smoother from one line to the next, each time with other random shifts. That changes the given tables of Seebeck coefficients and conductivities by 5% or less, with a coefficient's size taken as at least 86 μV/K and at most 500.", "The undoped values hang on the gap, and the coefficient above all on the assumption that electrons and holes have the same relaxation time. At 900 K the two sets disagree even in its sign, so the bands alone don't settle it. At 900 K they hold only for a perfect crystal, since a real one's defects can outnumber so few carriers. At 300 and 600 K so few carriers cross the gap that they aren't given."]}, "run_times": {"this_property": ["r²SCAN single point (20 atoms, 20 k-points): 11 s on 4 vCPUs (AMD EPYC).", "r²SCAN single point (20 atoms, 84 k-points): 28 s on 16 vCPUs (Intel Xeon).", "r²SCAN single point with band energies, 3 runs (20 atoms, 20 k-points): from 14 s (bands at 30 k-points) to 19 s (bands at 61 k-points) on 16 vCPUs, summing to 50 s.", "r²SCAN+SOC single point with band energies, 56 runs (20 atoms, 20 k-points): from 21 s (bands at 4 k-points) to 11 min (bands at 49 k-points) on 16 vCPUs, summing to 2.2 h.", "Gaussian-process model of a hybrid's correction to the bands, 3 runs: 4 to 5 s each on 4 vCPUs (AMD EPYC), summing to 14 s.", "HSE06+SOC single point with band energies, 5 runs (20 atoms, 8 k-points, bands at 6 k-points, light settings): 2.0 to 3.0 min each on 32 vCPUs (AMD EPYC), summing to 13 min.", "BoltzTraP2, band interpolation and Boltzmann transport, 3 runs (20 atoms, 20 bands): from 46 s (1,348 irreducible k-points) to 90 s (2,444 irreducible k-points) on 4 vCPUs (AMD EPYC), summing to 3.1 min.", "Together these used 43 vCPU-hours."]}}